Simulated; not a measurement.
{"formula": "Pt2HfGe", "space_group": "Cmcm", "property": "electric field gradients and quadrupole couplings", "method": {"name": "r²SCAN", "program": "dft", "known_error": "These runs use's own PAW data, which differ from the ground state's."}, "notes": ["The gradients are for atoms at rest. Vzz is the tensor's principal value of largest size. A coupling is the size of eQVzz/h, for the isotope's tabulated quadrupole moment Q (Stone, IAEA, INDC(NDS)-0833, 2021).", "Spin–orbit coupling is left out, which can move the gradients at and beside Pt and Hf. In our tests it moved some heavy elements' by next to nothing, and Bi's in Bi₂Se₃ by over half.", "We haven't compared a gradient at Pt with measurement, so the known error doesn't cover it."], "caution": "Some of these results are doubtful; see the notes after them.", "values": {"sites": {"Pt": {"Vzz_1e21_V_per_m2": -8.35, "asymmetry": 1.0}, "Hf": {"Vzz_1e21_V_per_m2": 9.54, "asymmetry": 0.43, "isotope": "177Hf", "quadrupole_coupling_size_MHz": 777, "highest_NQR_line_MHz": 163}, "Ge": {"Vzz_1e21_V_per_m2": -0.23, "asymmetry": 0.63, "isotope": "73Ge", "quadrupole_coupling_size_MHz": 1.07, "highest_NQR_line_MHz": 0.172}}}, "structure": {"cell": {"a": 3.807, "b": 10.031, "c": 6.976}, "sites": [["Pt", "8f", 0, 0.1305, 0.0491], ["Hf", "4c", 0, 0.4509, 0.25], ["Ge", "4c", 0, 0.7331, 0.25]], "relaxed_in": "r²SCAN", "starting_structure": "a guess, made by putting other elements into a known structure and scaling its cell"}, "ground_state": {"method": "r²SCAN", "program": "dft", "energy_above_hull_meV_per_atom": 100, "magnetic_order": "none"}, "notes_on_the_results": {"notes": ["By Löwdin's projections in the DFT code, Pt's d orbitals hold 8.95 electrons, and dxy + dx²−y² − (dxz + dyz)/2 − dz² is +0.06, with z along the axis of Vzz. These counts move charge from anions to cations, so they compare only between sites with like neighbours, and to about 0.03 electron. A positive imbalance makes Vzz more positive, but uneven p orbitals, which aren't counted, often outweigh it.", "The gradient at Pt is what is left of large parts that cancel.", "At Hf and Ge, a coarser mesh of k-points may change the gradient by up to a quarter, or by 0.04 × 10²¹ V/m² where it is small.", "Where the asymmetry is near 1, Vzz's sign and axis say little."]}, "run_times": {"this_property": ["r²SCAN single point with electric field gradients (8 atoms, 2,916 k-points): 99 s on 4 vCPUs (Intel Xeon).", "r²SCAN single point with electric field gradients on a coarser k-mesh as a check (8 atoms, 1,470 k-points): 2.3 min on 4 vCPUs (Intel Xeon).", "r²SCAN single point (8 atoms, 750 k-points): 41 s on 4 vCPUs (AMD EPYC).", "Together these used 18 vCPU-minutes."]}}